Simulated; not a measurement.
{"formula": "SrBiO3", "space_group": "C2/m", "property": "point defect", "of": {"defect": "Bi vacancy", "site_is_one_of": [["Bi", "2a", 0, 0, 0], ["Bi", "2d", 0, 0.5, 0.5]]}, "method": {"name": "r²SCAN supercell at one k-point, searched from several starting structures in PBEsol, corrected for its size, and set against HSE06's band edges", "program": "VASP 6.6.1, with our DFT code for the band edges and the permittivity, and pydefect 0.10.1 for the correction"}, "notes": ["Charges from +3 to −3 were calculated, in a supercell of 60 atoms whose images lie 10.4 Å apart. There, at one mean-value k-point, away from Γ, VASP relaxed 21 defect structures with PBEsol, and then, with r²SCAN, the best at each charge that the defect held. A relaxation stops, often at its first step in the second functional, once it is predicted to gain under 4 meV more in the first or 8 meV in the second, and that gain is counted. One that runs out of steps may have up to 50 meV left. The size correction (after Kumagai and Oba) uses a static permittivity of 22 to 128 by axis.", "The band edges are HSE06's, by our DFT code, 1.1 eV apart. Aligned by the mean electrostatic potential, HSE06's valence-band top lies 0.36 eV below r²SCAN's, and its conduction-band bottom 0.11 eV above r²SCAN's, whose gap is 0.59 eV with the supercell's settings. These values leave out spin–orbit coupling, which narrows the ground state's gap by 0.06 eV. Unless it is said below, a deep level stays put while those edges move, so its depth changes by that edge's shift."], "structure": {"cell": {"a": 10.366, "b": 6.044, "c": 6.062, "beta": 124.71}, "sites": [["Sr", "4i", 0.2475, 0, 0.7265], ["Bi", "2a", 0, 0, 0], ["Bi", "2d", 0, 0.5, 0.5], ["O", "4i", 0.264, 0, 0.1539], ["O", "8j", 0.0637, 0.2569, 0.3272]], "relaxed_in": "r²SCAN", "starting_structure": "a calculated one from the Alexandria database"}, "values": {"stable_charges": null, "transition_levels": null, "formation_energy_with_fermi_level_at_valence_band_top_eV": null, "formation_energy_with_fermi_level_in_mid_gap_eV": null}, "ground_state": {"method": "r²SCAN", "program": "our DFT code", "energy_above_hull_meV_per_atom": 19, "magnetic_order": "none"}, "notes_on_the_results": {"notes": ["The defect's levels aren't settled, since at a charge of +3, +2, +1, 0, −1, −2 and −3 the whole cell rearranged. Started from the same rearrangement, the perfect supercell gains nothing that matters in PBEsol, so the rearrangement is the defect's own, and reaches too far for this cell.", "The study goes on without counting those runs of the defect, so none of the numbers below is settled. That leaves no calculated state at a charge of +3, +2, 0 and −2, though one there may be stable. It may lie far lower, so any formation energy below may be far too high, and any charge beyond those that were calculated is a guess. As the Fermi level rises through the gap, the defect's charge goes from +1 to −3. (+1/−3) isn't settled: at a charge of 0, a state that holds its hole may be missing. The charge of +1 may not be stable at all, since the state at a charge of −2 may lie lower. At a charge of +1 the hole has a wide orbital made of the band's own states, so that hole's energy is counted from the valence-band top, and moves with it from r²SCAN to HSE06. But one of the defect's orbitals is on the border between those that move with their band edge and those that don't, which leaves its formation energy unsettled.", "At a charge of +1, its 6 nearest O (at first 2.30 to 2.33 Å away) move about 0.05 Å outwards. At a charge of −3, its 6 nearest O (at first 2.30 to 2.33 Å away) move about 0.05 Å outwards.", "Formation energy, not settled: 1.49 eV with the Fermi level in mid-gap (2.06 eV at the valence-band top and −0.10 eV at the conduction-band bottom), with a chemical potential, counted from the element at 0 K, of −2.32 eV for Bi, in equilibrium with solid Sr₄Bi₂O₉ (structure by analogy), solid SrBi₂O₄ from the Materials Project and solid Sr₂Bi₂O₇ (structure by analogy). By these energies the crystal can't form from O₂ at 1000 K and 1 bar (−1.10 eV for O), so, of the growths that its competing phases allow, the one that needs the least of that gas is taken, whether or not it is the best. Where the energy is below zero, the defect would form until it had moved the Fermi level. These energies put the crystal 16 meV per atom above its competing phases of other formulas, which is within the functional's error, so it is taken as level with them, which narrows the chemical potentials' range or fixes them.", "At a charge of +3, +2, +1, 0, −1, −2 and −3 at least one starting structure didn't settle, or rearranged the whole cell, and is left out. It didn't settle on every site, so a lower one may have been missed. Not every starting structure settled in the search for a distortion that traps a hole at a charge of −1, so a lower state at a charge of 0 may have been missed.", "These further numbers aren't settled. States at a charge of +1 and −3 aren't counted, since the whole cell rearranged. If they are counted, then by r²SCAN's own states, at +1, −1 and −3, (+1/−3) lies 0.40 eV above the valence-band top. A carrier in a wide orbital is counted from its band edge there, and moves with it from r²SCAN to HSE06. The energy of so spread a hole depends on the cell. At its one k-point, the perfect crystal's highest filled level lies 0.00 eV below the valence-band top. The formation energy in mid-gap is then 1.00 eV, under the conditions of growth that favour the defect most. With a calculated band mass of 0.82 free-electron masses, a hydrogen-like model would bind the hole at a charge of 0 by under 0.01 eV. With a calculated band mass of 0.82 free-electron masses, a hydrogen-like model would bind the hole at a charge of −2 by roughly 0.054 eV.", "The remaining notes are on the crystal's structure and ground state.", "The crystal lies 19 meV per atom above another structure of this formula, a measured one (COD 1008815) in space group P2_1/c.", "At its size, the gap in r²SCAN is typically 20 to 40% too narrow, by our tests, and can be under half the real one."], "on_the_method": {"known_error": "This sort of defect wasn't checked systematically, but donors' levels deeper than 0.1 eV were 0.4 eV from measured ones on average, and anion vacancies' 0.6 eV; formation energies were 0.5 eV off for Schottky and Frenkel pairs, nearly all in halides, and a like calculation of neutral oxygen vacancies was 0.8 eV off."}}, "run_times": {"this_property": ["Our DFT code, r²SCAN single point, 2 runs (10 atoms): 8 s (4×4×4 k-mesh) and 13 s (252 k-points) on 4 vCPUs (AMD EPYC).", "Our DFT code, HSE06 single point with band energies (10 atoms, 105 k-points, bands at 6 k-points): 1.8 min on 16 vCPUs (AMD EPYC).", "Our DFT code, r²SCAN single point with band energies (10 atoms, 5×5×5 k-mesh, bands at 4 k-points): 10 s on 4 vCPUs (AMD EPYC).", "Our DFT code, r²SCAN DFPT Γ-point phonons, permittivity and Born charges with their ground state (10 atoms, 144 k-points, 8×8×8 k-mesh for the density and further k-points of its own for the field's response): 91 s on 16 vCPUs (AMD EPYC).", "Our DFT code, r²SCAN DFPT Γ-point phonons with their ground state (10 atoms, 576 k-points): 73 s on 16 vCPUs (AMD EPYC).", "pydefect, finite-size charge corrections, 23 runs: 2 to 4 s each on 4 vCPUs, summing to 70 s.", "Its runs, timed or not, include those on the perfect crystal, and any on an element, but not those behind its hull of competing phases."]}}